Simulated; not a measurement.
{"formula": "Cu2AlBr6", "space_group": "C2/m", "property": "orbital make-up of the electronic states", "method": {"name": "r²SCAN+U+rVV10 (U = 3 eV on Cu), with Löwdin's projections of the states", "program": "our DFT code", "known_error": "In our tests on eleven compounds of Cr to Ni, VASP's U, which acts on other orbitals than our DFT code's, gave the d states 1 to 9 points more of the valence edge, in one made the lowest empty state another band's, and moved the d states' centre up by up to 0.4 eV and the anion's p down by up to 0.6 in the five where those were compared, while another choice of orbitals often changes a share by 10 to 60% of itself."}, "notes": ["Our DFT code projects the states on free atoms' orbitals, made orthogonal by Löwdin's method, and our own script averages over energy, so counts and shares are approximate.", "A shell's centre is the mean energy of the middle 80% of its filled states, over all its element's atoms, and its marks are the means around their 10% and 90% points. Its count includes its share of the bonds, so a formally empty shell has one too.", "Energies are from the valence-band top, and states are counted down to −12 eV, or −17 for Al 3p and Br 4p. A shell may have gaps between its marks, so its centre is a mean and needn't be a level. Weight in a distant band can pull a mark far out, and the centre too.", "The U lowers the filled states of the shell that it acts on and raises the empty ones, so these figures depend on its size.", "The shares of the highest filled and the lowest empty state are means over any states that are degenerate with them. Those within 0.3 eV can differ, since a flatter band nearby can outweigh that state.", "The rest of the states lies in shells that aren't named, such as most elements' outer s, or in no orbital, as between the atoms. Most metals' empty p shells aren't projected on, so their neighbours' counts and shares take in part of that weight.", "These states are calculated without spin–orbit coupling, which would split Br 4p.", "The remaining notes are on the crystal's structure and ground state.", "In our tests on five chlorides and bromides, the gap in r²SCAN with a U was up to 1.5 eV too narrow.", "r²SCAN+U+rVV10 can choose the wrong magnetic order, or give one to a crystal that really has none."], "caution": "The crystal's structure or ground state is in some doubt; see the notes after the results.", "structure": {"cell": {"a": 13.95, "b": 12.747, "c": 6.247, "beta": 113.65}, "sites": [["Cu", "4i", 0.1942, 0, 0.0818], ["Cu", "4i", 0.3045, 0, 0.7703], ["Al", "4g", 0, 0.2464, 0], ["Br", "4i", 0.1544, 0, 0.4185], ["Br", "4i", 0.3739, 0, 0.1745], ["Br", "8j", 0.0985, 0.1543, 0.8395], ["Br", "8j", 0.1163, 0.3373, 0.3227]], "relaxed_in": "r²SCAN+U+rVV10 (U = 3 eV on Cu)", "starting_structure": "a calculated one from the Alexandria database"}, "values": {"filled_shells": {"Cu 3d": {"electrons_per_atom": 9.7, "centre_eV": -2.43, "lower_mark_eV": -3.9, "upper_mark_eV": -0.6}, "Al 3p": {"electrons_per_atom": 1.5, "centre_eV": null, "lower_mark_eV": null, "upper_mark_eV": -2.2}, "Br 4p": {"electrons_per_atom": 5.4, "centre_eV": -2.28, "lower_mark_eV": -4.4, "upper_mark_eV": -0.5}}, "shares_within_0.3_eV_of_the_valence_band_top_percent": {"Br 4p": 64, "Cu 3d": 34, "the rest": 2}, "shares_within_0.3_eV_of_the_conduction_band_bottom_percent": {"Br 4p": 49, "Cu 3d": 48, "the rest": 3}, "shares_of_the_highest_filled_state_percent": {"Br 4p": 52, "Cu 3d": 45, "the rest": 3}, "shares_of_the_lowest_empty_state_percent": {"Cu 3d": 53, "Br 4p": 43, "the rest": 4}}, "ground_state": {"method": "r²SCAN+U+rVV10", "program": "our DFT code", "energy_above_hull_meV_per_atom": 49, "magnetic_order": "antiferromagnetic", "kind_of_order_is_decided_in_this_method": false}, "notes_on_the_results": {"notes": ["Part of Al 3p lies far down, among the s bands, which pull its lower mark down to −14.7 eV, and can pull its centre too, which comes out at −7.27 eV, so neither is given as a value.", "The remaining notes are on the crystal's structure and ground state.", "The crystal's relaxation began in space group C2/c with 18 atoms in the primitive cell, and didn't keep that symmetry.", "The magnetic order is undecided, since the lowest states are too close to rank with confidence.", "The gap depends on the order: in r²SCAN+U+rVV10 and on the same k-points, another state, with a net moment of 1.0 μB per formula unit, has a gap that is 0.10 eV narrower.", "The electrons with a U may settle in several states, and this is the lowest that a search found in this cell."]}, "run_times": {"this_property": ["Our DFT code, r²SCAN+U+rVV10 single point with density of states (72 atoms, 3×3×3 k-mesh, 100-point k-mesh for the density of states, spin-polarised): 49 min on 32 vCPUs (Intel Xeon)."]}}